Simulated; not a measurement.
{"formula": "GdBiV2O8", "space_group": "I-4m2", "property": "magnetic ground state among collinear orders", "method": {"name": "r²SCAN", "program": "dft", "known_error": "On compounds whose moments are Gd's in our tests, it told rightly whether a magnet has a net moment or is an antiferromagnet in 74 of 88, and gave a net moment to 14 of the 68 antiferromagnets. Its competing phases and elements may have used any of our builds. Put on one zero, their energies agreed within 0.13 meV per atom in nine of ten, but about one magnetic run in fifty ended in another state."}, "notes": ["The moments are spins alone, and a site's is that within a sphere whose radius is about 0.4 of its atom's shortest bond.", "The values with spin–orbit coupling rest on a further run, with no atom moved and the spins started along c. All the others leave it out."], "caution": "Some of these results are doubtful; see the notes after them.", "structure": {"cell": {"a": 7.261, "c": 6.39}, "sites": [["Gd", "2a", 0, 0, 0], ["Bi", "2c", 0, 0.5, 0.25], ["V", "2b", 0, 0, 0.5], ["V", "2d", 0, 0.5, 0.75], ["O", "8i", 0.1798, 0, 0.6726], ["O", "8i", 0.3168, 0, 0.0811]], "relaxed_in": "r²SCAN", "starting_structure": "a calculated one, made by putting other elements into a structure from the Materials Project or the Crystallography Open Database and relaxing it with the learned potential PET-OMat"}, "values": {"magnetic_order": "ferromagnetic", "kind_of_order_is_decided_in_this_method": false, "net_moment_μB_per_formula_unit": 7.0, "magnetisation_T": 0.48, "site_moments_μB": {"Gd": 6.88}, "with_spin_orbit": {"sizes_of_spin_moments_μB": {"Gd": 6.86}, "net_spin_moment_μB_per_formula_unit": 6.97}, "without_it_on_the_same_k_points": {"sizes_of_spin_moments_μB": {"Gd": 6.88}, "net_spin_moment_μB_per_formula_unit": 7.0}, "list_of_orders": [{"order": "parallel spins", "energy_meV_per_magnetic_atom": 0}, {"order": "spins opposed in half of the Gd–Gd pairs at 6.05 Å, all at 6.39 Å and half at 7.26 Å", "energy_meV_per_magnetic_atom": 0.0}, {"order": "spins opposed in half of the Gd–Gd pairs at 6.05 Å, all at 6.39 Å and all at 7.26 Å", "energy_meV_per_magnetic_atom": 0.1}, {"order": "spins opposed in all of the Gd–Gd pairs at 6.05 Å, none at 6.39 Å and none at 7.26 Å", "energy_meV_per_magnetic_atom": 0.1}]}, "ground_state": {"method": "r²SCAN", "program": "dft", "energy_above_hull_meV_per_atom": 2}, "notes_on_the_results": {"notes": ["By their coarse meshes of k-points, the list's energies can be several meV off.", "The lowest orders that were compared lie within 1 meV per magnetic atom of each other, so in this method the crystal would order only below about 10 K, if at all, unless other pairs of spins couple more strongly.", "The magnetic order is undecided, since the lowest states are too close to rank with confidence. One of them has opposed spins and no net moment, and the values are for another.", "This is the lowest state found from five collinear starts. The list's distances and energies, per Gd, are from rougher runs with fewer k-points, on the structure relaxed from parallel spins. With the full k-points, and relaxed only where that promised a gain, the best other state lies within 0.1 meV per Gd of it. The list leaves out further states, from +0.1 up.", "Without spin–orbit coupling, a wide gap in r²SCAN of an oxide of Bi is typically within about 10% of the measured edge of absorption."]}}